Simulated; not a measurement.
{"formula": "InVO4", "space_group": "C2/m", "property": "Seebeck coefficient against doping and temperature", "of": {"carriers": "electrons"}, "method": {"name": "Boltzmann equation at a constant relaxation time, on r²SCAN's bands with spin–orbit coupling", "program": "The DFT code and BoltzTraP2 26.3.1"}, "notes": ["BoltzTraP2 interpolated the bands from 77 k-points that symmetry leaves distinct, and misses further points near the edges by about 2 meV.", "Each mass is that of one parabolic band with as many electrons and the same conductivity or Seebeck coefficient.", "The values without an axis are for grains of all orientations side by side. In so low a symmetry the axes are the conductivity's principal ones, which are found anew at each doping and temperature.", "While one sign of carrier conducts, the coefficient depends on how the relaxation time changes with energy, and not on its length. The second set of values has scattering in proportion to the density of states, which in doped crystals missed measurements by more, nearly always falling short, and sometimes had the wrong sign.", "The highest power factor is sought among the dopings of 10¹⁷ to 10²¹ per cm³ that give the coefficient the carriers' own sign, and leave the Fermi level within 0.5 eV of the gap.", "Doping only moves the Fermi level in the static crystal's bands, which is crude at 10²¹ per cm³. Phonon drag and polarons are left out, and whether the crystal can be so doped or so heated isn't calculated.", "The remaining notes are on the crystal's structure and ground state.", "A real form can lie above another if it is made at high pressure or temperature. DFT can also misrank two forms, as r²SCAN puts rutile above anatase, and hcp Co above bcc.", "In our tests on thirteen oxides of pentavalent V, the gap in r²SCAN was from 13% narrower than the measured one to 30% wider, and more often wider."], "caution": "Some of these results are doubtful; see the notes after them.", "values": {"net_doping_per_cm3": [1e+18, 1e+19, 1e+20, 1e+21], "seebeck_coefficient_microvolt_per_K": {"300 K": [-672, -474, -279, -97], "600 K": [-730, -532, -333, -133], "900 K": [-761, -563, -364, -164]}, "seebeck_coefficient_with_scattering_by_density_of_states_microvolt_per_K": {"300 K": [-606, -408, -217, -53], "600 K": [-688, -490, -292, -100], "900 K": [-728, -530, -332, -135]}, "seebeck_coefficient_by_axis_microvolt_per_K": {"best conducting": {"300 K": [-657, -459, -299, -116], "600 K": [-746, -548, -349, -147], "900 K": [-770, -572, -373, -171]}, "second": {"300 K": [-693, -495, -263, -76], "600 K": [-710, -512, -313, -110], "900 K": [-743, -545, -346, -146]}, "third": {"300 K": [-642, -444, -250, -80], "600 K": [-721, -522, -325, -136], "900 K": [-781, -583, -386, -199]}}, "conductivity_over_relaxation_time_1e18_per_ohm_m_s": {"300 K": [0.0081, 0.081, 0.8, 6.8], "600 K": [0.0057, 0.057, 0.56, 4.7], "900 K": [0.004, 0.04, 0.39, 3.4]}, "conductivity_over_relaxation_time_by_axis_1e18_per_ohm_m_s": {"best conducting": {"300 K": [0.011, 0.11, 1.1, 11], "600 K": [0.009, 0.09, 0.9, 8.0], "900 K": [0.0068, 0.068, 0.67, 5.9]}, "second": {"300 K": [0.011, 0.11, 1.1, 8.3], "600 K": [0.0069, 0.069, 0.67, 5.2], "900 K": [0.0044, 0.044, 0.43, 3.5]}, "third": {"300 K": [0.0019, 0.019, 0.18, 1.2], "600 K": [0.0011, 0.011, 0.11, 0.86], "900 K": [0.00081, 0.0081, 0.079, 0.69]}}, "fermi_level_above_the_conduction_band_bottom_eV": {"300 K": [-0.14, -0.08, -0.01, 0.07], "600 K": [-0.34, -0.22, -0.1, 0.04], "900 K": [-0.56, -0.38, -0.2, 0.0]}, "conductivity_mass_in_electron_masses": {"300 K": [3.5, 3.5, 3.5, 4.1], "600 K": [4.9, 5.0, 5.0, 6.0], "900 K": [7.0, 7.0, 7.1, 8.3]}, "seebeck_mass_in_electron_masses": {"300 K": [4.0, 4.0, 4.0, 3.5], "600 K": [3.1, 3.1, 3.1, 2.6], "900 K": [2.6, 2.6, 2.6, 2.3]}, "highest_power_factor_over_relaxation_time_1e10_W_per_m_K2_s": {"300 K": 8.6, "600 K": 9.8, "900 K": 9.5}, "doping_at_that_power_factor_per_cm3": {"300 K": 4e+20, "600 K": 5e+20, "900 K": 7e+20}, "seebeck_coefficient_at_that_power_factor_microvolt_per_K": {"300 K": -165, "600 K": -194, "900 K": -198}, "gap_of_these_bands_eV": 3.35}, "structure": {"cell": {"a": 10.305, "b": 9.43, "c": 7.059, "beta": 104.82}, "sites": [["In", "4g", 0, 0.1875, 0], ["In", "4i", 0.2111, 0, 0.3684], ["V", "4h", 0, 0.252, 0.5], ["V", "4i", 0.2732, 0, 0.9051], ["O", "4i", 0.1412, 0, 0.0388], ["O", "4i", 0.2067, 0, 0.6622], ["O", "8j", 0.048, 0.1554, 0.313], ["O", "8j", 0.1324, 0.3498, 0.6078], ["O", "8j", 0.1402, 0.3512, 0.0269]], "relaxed_in": "r²SCAN", "starting_structure": "a calculated one from the Materials Project"}, "ground_state": {"method": "r²SCAN", "program": "dft", "energy_above_hull_meV_per_atom": 24, "magnetic_order": "none"}, "notes_on_the_results": {"notes": ["The bands have a gap of 3.35 eV, against a gap of 3.35 eV without spin–orbit coupling.", "Within 0.3 eV of their bottom, the conduction bands have minima at Γ (one valley), at the zone-boundary point k = (0.5, 0.5, 0) (2 valleys, 0.25 eV higher), at the zone-boundary point k = (1, 0, −0.5) (one valley, 0.27 eV higher) and at the zone-boundary point k = (1, 0, 0) (one valley, 0.29 eV higher). Here k is in the reciprocal axes of the conventional cell. Valleys with a barrier of under 15 meV between them count as one.", "The remaining notes are on the crystal's structure and ground state.", "The crystal lies 24 meV per atom above another structure of this formula, a measured one (COD 2106117) in space group Cmcm."], "on_the_method": {"known_error": "In our only tests with gaps over 1 eV in r²SCAN, on three oxides and TiCoSb, whose gaps reach 2.2 eV, it fell short of all 14 measured coefficients, typically by a third."}}, "run_times": {"this_property": ["r²SCAN+SOC single point with band energies, 2 runs (24 atoms, 36 k-points): 22 s (bands at 39 k-points) and 59 s (bands at 78 k-points) on 16 vCPUs (AMD EPYC).", "BoltzTraP2, band interpolation and Boltzmann transport (24 atoms, 24 bands, 77 irreducible k-points): 5 s on 4 vCPUs (AMD EPYC).", "BoltzTraP2, band interpolation and search for valleys (24 atoms, 24 bands, 77 irreducible k-points): 2 s on 4 vCPUs (AMD EPYC).", "Together these used 22 vCPU-minutes."]}}